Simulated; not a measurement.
{"formula": "Si7C", "space_group": "P-43m", "property": "vacancy", "of": {"defect": "Si vacancy", "site": ["Si", "4e", 0.2249, 0.2249, 0.2249], "charge": 0}, "method": {"name": "r²SCAN supercell, relaxed in a fixed cell", "program": "dft", "known_error": "In 25 pure metals the vacancy's energy was 0.3 eV from the measured one on average and up to 1.1 eV off; no alloy or metallic compound was checked, and of magnetic compounds only two oxides, whose O vacancies were 0.3 and 0.9 eV too high."}, "notes": ["It is in a supercell of 64 atoms that repeats every 10.3 Å.", "Its cell was run without spin, so no moment was looked for.", "An element's sites are numbered in the order in which the structure lists them."], "caution": "Some of these results are doubtful; see the notes after them.", "values": {"formation_energy_with_its_atom_put_in_its_element_eV": 2.3, "the_same_with_no_atom_moved_eV": 3.45, "element_as": "Si (space group Fd-3m)", "change_of_net_moment_muB": null}, "structure": {"cell": {"a": 5.172}, "sites": [["Si", "3c", 0, 0.5, 0.5], ["Si", "4e", 0.2249, 0.2249, 0.2249], ["C", "1a", 0, 0, 0]], "relaxed_in": "r²SCAN", "starting_structure": "an ordered model of a disordered alloy, made by putting other elements into a structure from the Materials Project or the Crystallography Open Database and relaxing it with the learned potential PET-OMat"}, "ground_state": {"method": "r²SCAN", "program": "dft", "energy_above_hull_meV_per_atom": 261, "magnetic_order": "none"}, "notes_on_the_results": {"notes": ["Of the sites that DFT relaxed, the cheapest is Si2.", "Relaxing moves the nearest atoms: 1 C by 0.47 Å outwards; 3 Si by 0.25 Å inwards on average. The distances that shorten by 0.4 Å or more, to under 3.6 Å, are 3 Si–Si from 3.66 to 3.08 Å.", "A learned potential (PET-OMat) gave DFT its first guesses, and found no other low minimum by pushing the atoms around this vacancy. From the undistorted crystal, DFT reached the same energy. Also relaxed: Si1, 0.28 eV higher (its largest move is Si's 0.35 Å).", "The crystal lies above a mixture that has elemental Si, so Si's chemical potential in it may be above the element's, which would raise the energy by as much."]}, "run_times": {"this_property": ["The learned potential PET-OMat, relaxations of a supercell with a vacancy (63 atoms, 2 defect positions): 31 s on 16 vCPUs (Intel Xeon).", "r²SCAN relaxation in a fixed cell, 5 runs (3×3×3 k-mesh): from 18 s (64 atoms, 4 steps) to 31 s (63 atoms, 6 steps) on 16 vCPUs (AMD EPYC), summing to 2.0 min.", "r²SCAN single point, 2 runs (8 atoms): 5 s (6×6×6 k-mesh) and 8 s (1,024 k-points) on 4 vCPUs (AMD EPYC).", "r²SCAN single point, 3 runs (63 atoms): from 14 s (3×3×3 k-mesh) to 47 s (128 k-points) on 16 vCPUs (AMD EPYC), summing to 79 s.", "Together these used 63 vCPU-minutes.", "Its runs, timed or not, include those on the perfect crystal, but not any shared ones behind its element's energy."]}}